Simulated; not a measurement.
{"formula": "InP", "space_group": "F-43m", "property": "a dopant's or impurity's charge states, levels and formation energy", "of": {"defect": "V on In's site"}, "series": ["Guests on In's site in InP (F-43m)", "V on In's site in different crystals"], "results": {"r²SCAN+rVV10": {"method": {"name": "r²SCAN+rVV10 supercell at one k-point, searched from several starting structures in PBEsol, corrected for its size, and set against HSE06's band edges, with the energies of the states that are stable or nearly so from a larger supercell of 128 atoms at four k-points", "program": "VASP 6.6.1 for the supercells and the alignment of the band edges, and our DFT code for the host's permittivities, gap in HSE06 and competing phases, with our own scripts for the search, the relaxations and the size correction", "known_error": "As it's run here, against 45 measured levels of 3d metals on a site (19 in Si or Ge), this method was 0.21 eV off on average, or 17% of the gap (101% at worst), and mostly too high, where guessing mid-gap is 24% off. Any that it didn't find in the gap (8) count as at its edge. That missed our pass mark, since it often mistook the change from one guest to another. As it's run here, 30 levels of 3d metals were 0.19 eV from measured ones on average, or 22% of their mean depth, and mostly too high. Any that it didn't find in the gap (1) count as at its edge. The tests of the method as it's run here weren't blind: the calculation, and our rules for which values count, were refined after results on those cases had been seen, though nothing was fitted to them. With earlier builds and no larger supercell, a blind test passed our mark on 28 levels of Ti to Cu, nearly all in tetrahedral semiconductors, whose depths were 0.18 eV from measured ones on average (21% of the mean depth), though both in gaps of over 3.5 eV were 0.8 eV too high. Formation energies were checked only for 8 interstitial 3d metals in Si, and were 0.43 eV (16%) from measured ones on average, and mostly too low.", "formation_energies": "They are VASP's, all lowered by 0.03 eV, which is our DFT code's difference from it on single points at a charge of 0, each with its own elements. That is because VASP's PAW files here are lighter."}, "values": {"host_band_gap_in_HSE06_eV": 1.42, "stable_charges": [1, 0], "transition_levels": [{"charges": "+1/0", "above_valence_band_eV": 0.07, "below_conduction_band_eV": 1.35}], "formation_energy_with_fermi_level_at_valence_band_top_eV": {"+2": 1.58, "+1": 1.42, "0": 1.49, "-1": 3.09}, "formation_energy_with_fermi_level_in_mid_gap_eV": 1.49, "growth_for_these_energies": {"favours_the_defect": "most", "chemical_potentials_from_elements_at_0_K_eV": {"V": -1.68, "In": -0.52}, "in_equilibrium_with": ["solid VP from the Materials Project"]}, "unpaired_electrons": {"+1": 1, "0": 2}}, "bader_charges": {"method": "Bader's partition of r²SCAN+rVV10's density in our DFT code, on VASP's structures and spins, in units of e. They are usually much smaller than formal charges.", "by_the_cell's_charge": {"+1": {"guest": 1.37, "atom_that_it_replaces": 0.97, "nearest_neighbours": [{"element": "P", "count": 4, "mean_charge": -1.01, "in_the_perfect_crystal": -0.97}]}, "0": {"guest": 1.32, "atom_that_it_replaces": 0.97, "nearest_neighbours": [{"element": "P", "count": 4, "mean_charge": -1.05, "in_the_perfect_crystal": -0.97}]}}}, "second_code": {"method": "Our DFT code repeated the stable states in r²SCAN+rVV10 as single points on VASP's structures and spins, with its own PAW files and its own energies of the elements. It then searched each for a lower electronic state, with the spin free and the atoms held. The structures, the band edges, any change in a larger supercell and any hydrogen-like estimate are taken from the first calculation, so those aren't checked.", "levels_above_valence_band": {"(+1/0)": {"VASP_eV": 0.07, "dft_eV": 0.07, "difference_as_percent_of_the_gap": 0.3}}, "formation_energy_from_the_elements_in_mid_gap": {"VASP_eV": 0.36, "dft_eV": 0.33, "difference_as_percent": -9.0}, "search_by_charge": {"+1": "It found no state more than 0.05 eV lower.", "0": "It found no state more than 0.05 eV lower."}}}, "HSE06": {"method": {"name": "HSE06 supercell at one k-point, with the atoms relaxed from where r²SCAN+rVV10 left them after a search in PBEsol, and corrected for its size, with r²SCAN+rVV10's changes of energy in a larger supercell of 128 atoms at four k-points", "program": "Our DFT code, after the semilocal runs in VASP 6.6.1, with our own scripts for the search, the relaxations and the size correction", "known_error": "As it's run here, against 45 measured levels of 3d metals on a site (19 in Si or Ge), this method was 0.18 eV off on average, or 16% of the gap (101% at worst), where guessing mid-gap is 24% off. Any that it didn't find in the gap (7) count as at its edge. That missed our pass mark, since it often mistook the change from one guest to another. As it's run here, 30 levels of 3d metals were 0.18 eV from measured ones on average, or 21% of their mean depth. Any that it didn't find in the gap (5) count as at its edge. The tests of the method as it's run here weren't blind: the calculation, and our rules for which values count, were refined after results on those cases had been seen, though nothing was fitted to them."}, "values": {"host_band_gap_eV": 1.41, "stable_charges": [0], "transition_levels": []}}, "DD-RSH-CAM": {"method": {"name": "DD-RSH-CAM supercell at one k-point, with the atoms relaxed from where r²SCAN+rVV10 left them after a search in PBEsol, and corrected for its size, with r²SCAN+rVV10's changes of energy in a larger supercell of 128 atoms at four k-points", "program": "Our DFT code, after the semilocal runs in VASP 6.6.1, with our own scripts for the search, the relaxations and the size correction", "known_error": "As it's run here, against 42 measured levels of 3d metals on a site (19 in Si or Ge), this method was 0.23 eV off on average, or 19% of the gap (89% at worst), where guessing mid-gap is 24% off. Any that it didn't find in the gap (7) count as at its edge. That missed our pass mark, since it often mistook the change from one guest to another. It gave no value for 3 more. As it's run here, 27 levels of 3d metals were 0.44 eV from measured ones on average, or 51% of their mean depth. We count that as a miss. Any that it didn't find in the gap (7) count as at its edge. It gave no value for 3 more, which may be the harder ones. The tests of the method as it's run here weren't blind: the calculation, and our rules for which values count, were refined after results on those cases had been seen, though nothing was fitted to them."}, "values": {"host_band_gap_eV": 1.45, "stable_charges": [0, -1], "transition_levels": [{"charges": "0/-1", "above_valence_band_eV": 1.44, "below_conduction_band_eV": 0.01}]}}}, "agreement": "The functionals r²SCAN+rVV10, HSE06 and DD-RSH-CAM disagree on whether this defect can turn positive (a donor level) or negative (an acceptor level): in r²SCAN+rVV10 it is stable at a charge of +1 and 0; in HSE06 at 0; in DD-RSH-CAM at 0 and −1. A level counts here however deep it is, and needn't dope the crystal. No level has a value in two of them. These results aren't independent: the hybrids start from r²SCAN+rVV10's structures and spins, or from each other's, and try no other charge, and r²SCAN+rVV10 takes HSE06's band edges.", "formation_energy_from_the_elements_in_mid_gap": {"about": "The guest comes from its element at 0 K, and any atom that it replaces returns to its own, so no compound limits their chemical potentials. The Fermi level is in the middle of HSE06's gap, and each method has its own lowest charge there. The elements have r²SCAN's structures and magnetic orders in each method, but for weak moments and moves worth under 0.05 eV, and any change that r²SCAN found in a larger supercell is added in each. Unless it's noted otherwise, the r²SCAN and rev-vdW-DF2 values are VASP's, shifted by our DFT code's difference from it on single points in r²SCAN. The HSE06 value comes from the same code and supercells as its levels, with no dispersion forces. The rev-vdW-DF2 value comes from single points in VASP on r²SCAN's structures and spins, at each charge within 0.5 eV of the lowest in r²SCAN. HSE06's and rev-vdW-DF2's formation energies haven't been checked against measurements. HSE06's value rests on elemental V, and a hybrid is poorly suited to a metal with partly filled d bands.", "r²SCAN+rVV10": {"program": "VASP, shifted towards our DFT code", "charge": 0, "energy_eV": 0.33}, "HSE06": {"program": "our DFT code", "charge": 0, "energy_eV": -0.31, "by_charge_with_fermi_level_at_valence_band_top_eV": {"0": -0.31}}, "rev-vdW-DF2": {"program": "VASP, shifted towards our DFT code", "charge": 0, "energy_eV": 0.53}, "agreement": {"on_the_sign": "they disagree", "spread_eV": 0.84, "spread_as_percent_of_the_mean_size": 215}}, "explaining_quantities": {"about": "These are for the first supercell, and the charges that came out stable, except those whose energy is only an estimate. Each functional relaxes from the last one's structure, and stops once it's predicted to gain under 8 meV more (16 in r²SCAN, after its first step), so distances may be a few hundredths of an Å off its own minimum, or still the last one's. One k-point can split bonds that should be equal, by as much as 6% for a soft centre in a narrow gap, and so a splitting of that size doesn't show a real distortion. A guest's move off its site may be false too. Orbitals are Kohn–Sham ones at the supercell's one k-point, which misses the band edges, and count from that functional's own valence-band top with no correction for the cell's charge, so they aren't transition levels. The nearest atoms needn't all be bonded.", "host_band_edges_on_r²SCAN+rVV10's_structure_with_the_mean_potentials_aligned": {"r²SCAN+rVV10": {"valence_band_top_eV": 0.0, "conduction_band_bottom_eV": 1.06}, "HSE06": {"valence_band_top_eV": -0.24, "conduction_band_bottom_eV": 1.18}}, "host_static_permittivity_in_r²SCAN_principal_values": [12.5, 12.5, 12.5], "r²SCAN+rVV10": {"moments_and_shares": "within VASP's atomic spheres", "nearest_atoms_of_the_replaced_atom_Å": {"P": [2.54, 2.55, 2.55, 2.55]}, "by_charge": {"+1": {"nearest_atoms_Å": {"P": [2.35, 2.35, 2.37, 2.37]}, "guest_off_its_site_Å": 0.06, "largest_move_of_a_host_atom_Å": 0.23, "the_cell's_moment_μB": 1, "moment_on_the_guest_μB": 1.18, "highest_filled_orbital": {"eV": -0.21, "percent_on_the_guest": 4}, "lowest_empty_orbital": {"eV": 0.12, "percent_on_the_guest": 72}}, "0": {"nearest_atoms_Å": {"P": [2.4, 2.4, 2.41, 2.41]}, "guest_off_its_site_Å": 0.07, "largest_move_of_a_host_atom_Å": 0.18, "the_cell's_moment_μB": 2, "moment_on_the_guest_μB": 1.85, "highest_filled_orbital": {"eV": -0.1, "percent_on_the_guest": 52}, "lowest_empty_orbital": {"eV": 1.29, "percent_on_the_guest": 67}}}}, "HSE06": {"moments_and_shares": "Hirshfeld's and Voronoi's, in our DFT code", "nearest_atoms_of_the_replaced_atom_Å": {"P": [2.54, 2.55, 2.55, 2.55]}, "by_charge": {"0": {"nearest_atoms_Å": {"P": [2.42, 2.42, 2.43, 2.43]}, "guest_off_its_site_Å": 0.06, "largest_move_of_a_host_atom_Å": 0.16, "the_cell's_moment_μB": 2, "moment_on_the_guest_μB": 1.98, "highest_filled_orbital": {"eV": -0.21, "percent_on_the_guest": 2}, "lowest_empty_orbital": {"eV": 1.84, "percent_on_the_guest": 48}}}}, "DD-RSH-CAM": {"moments_and_shares": "Hirshfeld's and Voronoi's, in our DFT code", "nearest_atoms_of_the_replaced_atom_Å": {"P": [2.54, 2.55, 2.55, 2.55]}, "by_charge": {"0": {"nearest_atoms_Å": {"P": [2.43, 2.43, 2.44, 2.44]}, "guest_off_its_site_Å": 0.06, "largest_move_of_a_host_atom_Å": 0.15, "the_cell's_moment_μB": 2, "moment_on_the_guest_μB": 2.02, "highest_filled_orbital": {"eV": -0.2, "percent_on_the_guest": 2}, "lowest_empty_orbital": {"eV": 2.08, "percent_on_the_guest": 43}}, "-1": {"nearest_atoms_Å": {"P": [2.48, 2.48, 2.49, 2.49]}, "guest_off_its_site_Å": 0.09, "largest_move_of_a_host_atom_Å": 0.11, "the_cell's_moment_μB": 3, "moment_on_the_guest_μB": 2.66, "highest_filled_orbital": {"eV": 0.27, "percent_on_the_guest": 41}, "lowest_empty_orbital": {"eV": 2.69, "percent_on_the_guest": 1}}}}}, "structure": {"host": {"relaxed_in": "r²SCAN+rVV10", "relaxed_by": "our DFT code", "cell": {"a": 5.886}, "sites": [["In", "4a", 0, 0, 0], ["P", "4c", 0.25, 0.25, 0.25]], "starting_structure": "a measured one from the Crystallography Open Database"}, "defect_in_r²SCAN+rVV10": {"supercell_vectors_Å": [[-8.829, 0.0, 8.829], [0.0, 8.829, 8.829], [-8.829, 8.829, 0.0]], "the_16_nearest_atoms_from_the_guest_by_charge_Å": {"+1": [["P", -1.36, 1.39, -1.33], ["P", 1.35, 1.4, 1.33], ["P", 1.4, -1.32, -1.37], ["P", -1.42, -1.32, 1.36], ["In", 0.01, -2.87, 2.93], ["In", -0.02, -2.87, -2.94], ["In", 2.94, -2.89, 0.02], ["In", -2.96, -2.89, -0.03], ["In", 2.92, 0.05, 2.93], ["In", -2.93, 0.05, -2.94], ["In", 2.93, 0.08, -2.94], ["In", -2.95, 0.08, 2.94], ["In", 2.92, 2.99, -0.03], ["In", -2.93, 2.99, 0.03], ["In", -0.03, 2.99, 2.93], ["In", 0.02, 2.99, -2.94]], "0": [["P", 1.4, -1.34, -1.41], ["P", -1.41, -1.34, 1.4], ["P", 1.36, 1.44, 1.36], ["P", -1.37, 1.44, -1.37], ["In", -0.01, -2.87, 2.93], ["In", 2.93, -2.87, 0.0], ["In", -0.01, -2.86, -2.94], ["In", -2.94, -2.86, -0.01], ["In", 2.91, 0.08, 2.92], ["In", -2.93, 0.08, -2.93], ["In", -2.94, 0.07, 2.92], ["In", 2.92, 0.07, -2.94], ["In", 2.91, 2.99, -0.01], ["In", -0.01, 2.99, 2.91], ["In", -0.01, 2.98, -2.92], ["In", -2.92, 2.98, 0.0]]}}}, "notes": {"on all the methods": ["Charges from +2 to −2 were calculated, in a supercell of 54 atoms whose images lie 12.5 Å apart. There, at one mean-value k-point, away from Γ, VASP relaxed 43 defect structures with PBEsol, and then, with r²SCAN+rVV10, the best at each charge that the defect held. A relaxation stops, often at its first step in the second functional, once it is predicted to gain under 4 meV more in the first or 8 meV in the second (16 after its first step), and that gain is counted. One that runs out of steps may have up to 50 meV left. The size correction (after Kumagai and Oba) uses a static permittivity of 12.5. Of the structures in PBEsol, 16 began from random distortions, at charges of +2, +1, 0 and −1. Where PBEsol left other forms near the best there, the lowest few were relaxed in r²SCAN+rVV10 too. That stage found no clearly lower state that is counted.", "Only the nearest neighbours are listed, so longer bonds may be left out.", "Every value leaves out spin–orbit coupling, which in r²SCAN+rVV10 narrows the host's gap by 0.03 eV (3%).", "The host was relaxed with its symmetry kept. On a coarser k-mesh that both codes took, VASP's gap with the supercell's PAW files differs from our DFT code's in HSE06 by −0.004 eV (−0.2%), and in DD-RSH-CAM by −0.016 eV (−1.1%).", "DD-RSH-CAM's share of exact exchange comes from the electronic permittivity in r²SCAN, and wasn't made self-consistent. Fitted to the screening in the random-phase approximation on r²SCAN's bands, its inverse range is 1.20 Å⁻¹.", "The search can still miss a lower structure. In 91 settled defects of a random sample, twelve further random starting structures at each charge that they held lowered the least energy at some Fermi level by over 0.1 eV in 11, in r²SCAN's first supercell. The median of those falls was 0.4 eV (17% of the gap), and the largest 1.9 eV. Counting unstable charges too, 27 of 424 states fell by over 0.1 eV. This record's values include no such further random structures.", "To scale any error here, 0.1 eV is 7.1% of this crystal's gap in HSE06. The tests and other runs of ours that the methods' notes cite mostly used earlier builds of the programs."], "on r²SCAN+rVV10": ["Aligned by the mean electrostatic potential, HSE06's valence-band top lies 0.24 eV below r²SCAN+rVV10's, and its conduction-band bottom 0.12 eV above r²SCAN+rVV10's, whose gap is 1.06 eV with the supercell's settings. Unless it is said below, a deep level stays put while those edges move, so its depth changes by that edge's shift.", "With r²SCAN+rVV10, VASP also relaxed the states that are stable or nearly so in a larger supercell, of 128 atoms whose images lie 16.6 Å apart, and corrected them likewise. That changed their energies by −0.08 eV at +2, −0.02 eV at +1, 0.00 eV at 0 and +0.12 eV at −1. In that cell they and the perfect crystal were last relaxed with four k-points in place of one, which by itself changed their energies by up to 0.07 eV. The results include those changes, while the structures are the first cell's. Any other charge takes the change of the nearest one that was repeated. Counting from the valence-band top, the first cell alone gave (+1/0) at 0.04 eV.", "No negative state was found to be stable in the gap (though the crossing (0/−1) lies only 0.19 eV inside the conduction band).", "At a charge of +1, with one unpaired electron and 80% of the atoms' spin on one V, it has 4 P at 2.36 Å, where In had 4 P at 2.55 Å. At a charge of 0, with two unpaired electrons and 86% of the atoms' spin on one V, it has 4 P at 2.40 Å, where In had 4 P at 2.55 Å.", "Where V has a partly filled d or f shell, its levels are less sure, since r²SCAN misplaces such a shell.", "With the Fermi level at the valence-band top, the formation energy is 5.47 eV at a charge of −2. By these runs that charge is never stable, and in a larger cell the defect may not keep it.", "At a charge of +2, where it isn't stable, the last carriers may be the band's own, which only so small a cell holds near the defect. The level (+1/0) lies inside r²SCAN's own valence band, and would leave the gap if it moved with that edge to HSE06's. The level (+1/0) lies so near the valence-band top that the charge +1 may not be stable.", "The chemical potentials rest on energies at 0 K in r²SCAN+rVV10, by our DFT code, of the elements, the host and any competing phases, each relaxed within its symmetry and searched for lower magnetic states in small cells. Those phases were picked from lists of known and predicted crystals by earlier calculations and learned potentials' estimates, so one may have been missed. Unmeasured cells that seem to be only the host with a little of the guest weren't counted.", "The formation energy depends only on the difference between the two chemical potentials, and other pairs may give the same."], "on HSE06": ["Our DFT code then relaxed the perfect cell and five of the defect's structures in HSE06, on the same lattice but without dispersion forces. The perfect cell's atoms hardly moved. The valence-band top is the perfect cell's highest level, moved by HSE06's step from its k-point to the true top, and the gap of 1.4 eV is HSE06's by our DFT code.", "At each structure's end our DFT code searched for a lower electronic state, with the net spin free. The atoms were held in that search, so it can miss a state that is lower only once they have moved. For the states that count it found none more than 0.03 eV lower.", "With r²SCAN+rVV10, VASP also relaxed the states that are stable or nearly so in a larger supercell, of 128 atoms whose images lie 16.6 Å apart, and corrected them likewise. That changed their energies by −0.08 eV at +2, −0.02 eV at +1, 0.00 eV at 0 and +0.12 eV at −1. In that cell they and the perfect crystal were last relaxed with four k-points in place of one, which by itself changed their energies by up to 0.07 eV. HSE06 wasn't run in that cell, and its energies at those charges are given the same changes. Any other charge takes the change of the nearest one that was repeated.", "The defect is neutral at every Fermi level, with no level found in the gap. No positive state was found to be stable in the gap (though the crossing (+1/0) lies only 0.28 eV inside the valence band). No negative state was found to be stable in the gap (though the crossing (0/−1) lies only 0.09 eV inside the conduction band).", "Counting from the valence-band top, the study from r²SCAN+rVV10's energies, in the same gap, has (+1/0) at 0.07 eV.", "At a charge of 0, with two unpaired electrons and 93% of the atoms' spin on one V, it has 4 P at 2.42 Å, where In had 4 P at 2.55 Å.", "The defect's own relaxation in HSE06 gained 0.01 eV at +2, 0.00 eV at +1, 0.02 eV at 0, 0.06 eV at −1 and 0.04 eV at −2.", "Where V has a partly filled d or f shell, its levels are less sure, since its starting structures and spins come from semilocal functionals, and a hybrid too can misplace such a shell."], "on DD-RSH-CAM": ["Our DFT code then relaxed the perfect cell and five of the defect's structures in DD-RSH-CAM, on the same lattice but without dispersion forces. The perfect cell's atoms hardly moved. The valence-band top is the perfect cell's highest level, moved by DD-RSH-CAM's step from its k-point to the true top, and the gap of 1.5 eV is DD-RSH-CAM's by our DFT code. DD-RSH-CAM's share of exact exchange falls from 100% at short range to 10% at long range, which is the inverse of the crystal's electronic permittivity, and is half way between at 0.4 Å.", "At each structure's end our DFT code searched for a lower electronic state, with the net spin free. The atoms were held in that search, so it can miss a state that is lower only once they have moved. At a charge of +2 it found a state 0.32 eV lower, with a net moment of 2.0 μB, which isn't counted, since a carrier is in a band or a wide orbital there, which gains too much by exchange with itself in so small a cell. At a charge of +1 it found a state 0.34 eV lower, with a net moment of 3.0 μB, which isn't counted, since a carrier is in a band or a wide orbital there, which gains too much by exchange with itself in so small a cell.", "With r²SCAN+rVV10, VASP also relaxed the states that are stable or nearly so in a larger supercell, of 128 atoms whose images lie 16.6 Å apart, and corrected them likewise. That changed their energies by −0.08 eV at +2, −0.02 eV at +1, 0.00 eV at 0 and +0.12 eV at −1. In that cell they and the perfect crystal were last relaxed with four k-points in place of one, which by itself changed their energies by up to 0.07 eV. DD-RSH-CAM wasn't run in that cell, and its energies at those charges are given the same changes. Any other charge takes the change of the nearest one that was repeated.", "As the Fermi level rises through the gap, the defect's charge goes from 0 to −1. (0/−1) lies 1.44 eV above the valence-band top and 0.01 eV below the conduction-band bottom. No positive state was found to be stable in the gap.", "Counting from the valence-band top, the study from r²SCAN+rVV10's energies, in HSE06's gap of 1.4 eV, has (+1/0) at 0.07 eV. That puts (+1/0) 1.35 eV below HSE06's conduction-band bottom.", "At a charge of 0, with two unpaired electrons and 93% of the atoms' spin on one V, it has 4 P at 2.43 Å, where In had 4 P at 2.55 Å. At a charge of −1, with three unpaired electrons and 89% of the atoms' spin on one V, it has 4 P at 2.48 Å, where In had 4 P at 2.55 Å.", "The defect's own relaxation in DD-RSH-CAM gained 0.01 eV at +2, 0.03 eV at +1, 0.03 eV at 0, 0.12 eV at −1 and 0.06 eV at −2.", "Where V has a partly filled d or f shell, its levels are less sure, since its starting structures and spins come from semilocal functionals, and a hybrid too can misplace such a shell.", "The level (0/−1) lies so near the conduction-band bottom that the charge −1 may not be stable."]}, "run_times": ["HSE06 single point, with a search for lower states, in our DFT code (54 atoms): 14 s on one H200.", "HSE06 relaxation, with a search for lower states, in our DFT code, 6 runs (54 atoms): 16 to 35 s each on one H200.", "HSE06 band edges of the host in our DFT code (2 atoms): 5 s on 16 vCPUs (AMD EPYC).", "DD-RSH-CAM single point, with a search for lower states, in our DFT code (54 atoms): 24 s on one H200.", "DD-RSH-CAM relaxation, with a search for lower states, in our DFT code, 6 runs (54 atoms): 15 to 60 s each on one H200.", "DD-RSH-CAM band edges of the host in our DFT code (2 atoms): 7 s on 16 vCPUs (AMD EPYC).", "HSE06 single point of a reference in our DFT code, 2 runs (1 atoms): 14 to 24 s each on 8 vCPUs (AMD EPYC).", "r²SCAN+rVV10 single point, with a search for lower states, in our DFT code, 3 runs (54 atoms): 28 to 66 s each on 8 vCPUs (AMD EPYC).", "r²SCAN+rVV10 single point of a reference in our DFT code, 2 runs (1 atoms): 3 s each on 8 vCPUs (AMD EPYC)."]}